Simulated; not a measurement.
{"formula": "Na8Cu5O10", "space_group": "Cm", "property": "Bader charges", "method": {"name": "r²SCAN, with Bader's analysis of the density", "program": "our DFT code", "known_error": "In our tests on over 100 crystals, our DFT code's and VASP's mean charges of an element differed by 0.01 e in the median, and by about 0.3 e at most, in perchlorates, where our DFT code's match a calculation with all the electrons."}, "notes": ["Sites are numbered by element in the order of the structure's list, and are given only where an element's atoms differ by 0.05 e or more.", "A Bader charge is not an oxidation state: in a salt it's usually smaller, and in an alloy it also counts how the atoms share the space.", "Our own script averages the atoms' charges, and gives any maximum of the density on a bond between two like atoms of a non-metal or metalloid to those atoms.", "The remaining notes are on the crystal's structure and ground state.", "r²SCAN can choose the wrong magnetic order, or give one to a crystal that really has none."], "caution": "The crystal's structure or ground state is in some doubt; see the notes after the results.", "values": {"mean_charges_e": {"Na": 0.86, "Cu": 1.06, "O": -1.22}, "charges_of_unlike_sites_e": {"Cu1": 0.99, "Cu2": 1.0, "Cu3": 1.16, "O1": -1.29, "O2": -1.28, "O3": -1.19, "O4": -1.21, "O5": -1.19, "O6": -1.22}, "mean_basin_volumes_Å3": {"Na": 8.8, "Cu": 13.7, "O": 16.1}}, "structure": {"cell": {"a": 8.219, "b": 13.892, "c": 5.648, "beta": 111.67}, "sites": [["Na", "2a", 0, 0, 0], ["Na", "2a", 0.4305, 0, 0.9373], ["Na", "4b", 0.1119, 0.1337, 0.6834], ["Na", "4b", 0.1728, 0.3881, 0.7212], ["Na", "4b", 0.4386, 0.2195, 0.94], ["Cu", "2a", 0.323, 0, 0.364], ["Cu", "4b", 0.2912, 0.4006, 0.304], ["Cu", "4b", 0.2991, 0.1989, 0.3342], ["O", "2a", 0.7342, 0, 0.0511], ["O", "2a", 0.8732, 0, 0.56], ["O", "4b", 0.2361, 0.29, 0.08], ["O", "4b", 0.263, 0.0996, 0.1064], ["O", "4b", 0.3391, 0.2994, 0.5553], ["O", "4b", 0.3648, 0.108, 0.5936]], "relaxed_in": "r²SCAN", "starting_structure": "a calculated one from the Materials Project"}, "ground_state": {"method": "r²SCAN", "program": "our DFT code", "energy_above_hull_meV_per_atom": 0, "magnetic_order": "antiferromagnetic"}, "notes_on_the_results": {"notes": ["The remaining notes are on the crystal's structure and ground state.", "Without a U, the gap in r²SCAN of a compound with moments on an open d shell can be several times too narrow."]}, "run_times": {"this_property": ["Our DFT code, r²SCAN single point with Bader charges (46 atoms, 160 k-points, spin-polarised): 3.4 min on 16 vCPUs (AMD EPYC)."]}}